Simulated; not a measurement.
{"case": "Sb in place of Ge or Si at the interface of NiSi₀.₅Ge₀.₅(10-1) on Si₀.₅Ge₀.₅(111)", "method": "The results below are calculated by density functional theory, and not measured. Each follows the name of its functional. The learned potential PET-MAD relaxed 341 starting structures. From its lowest, undistorted sites and displacements of the best, r²SCAN in our DFT code (PAW, 500 eV, Gaussian smearing of 0.1 eV) relaxed 32 to 0.02 eV/Å on a shifted 3×3 k-mesh, and gave the listed sites' values on 6×5. The slab has a dipole correction. Its two ends are held, at the distance that PET-MAD's relaxation or else the clean cell gave, unless r²SCAN's stress across it was over 0.3 GPa and so reset that. HSE06, also in our DFT code, ran on the whole cell at r²SCAN's structures. Its value is its difference from r²SCAN on 3×3, added to r²SCAN's. Taking that on 2×2 instead moves the energies and shifts that are given by up to 0.02 eV. For 3 of HSE06's sites our DFT code warned that a state with a gap or unpaired electrons might lie lower, which wasn't pursued. Band edges are the bulk crystal's in the same functional, placed in the cell by the potential at its atoms. For the lower density, only each region's lowest site, and any undistorted rival of a distorted one, were relaxed again by r²SCAN in a wider cell, with spin where they had it and values on 3×3. The meshes leave a change of under about 0.03 eV between the densities unresolved. A site has spin only where a moment is given. Nothing has spin–orbit coupling.", "check_against_measurements": "This method failed its check against measurements: r²SCAN missed 14 segregation and partition energies at silicides and germanides by 0.46 eV (root mean square), against 0.28 eV for guessing zero, though nearly all of those rest on one study each and about half weren't at equilibrium. Its shifts at the lowest site missed 22 measured changes in the effective barrier, mostly at unknown densities of dopant, by 0.26 eV, against 0.29 eV for guessing no change, and had the right sign for only 11 of the 15 that were 0.1 eV or more. No measurement tested the segregation energy from the semiconductor's interior, which site is lowest, the barriers themselves, or any value in HSE06 or at the lower density.", "numerical_checks": "In 24 cases at contacts, r²SCAN single points in VASP came within 0.08 eV of our DFT code's for one segregation energy each and any shift, and a finer k-mesh moved those by up to 0.04 eV. A longer search found no lower site for that energy but for a form of Se in Si that only a dense sheet can take. A slab thinner by a fifth moved four dopants' energies at one contact by up to 0.07 eV from the semiconductor's interior and 0.13 eV from the metal's.", "limits": "This is one ordered interface at 0 K, with one dopant atom in each cell. It has no steps, dislocations, vacancies, clusters or second phases, which can dominate a real sample, and nothing tests whether so much of the dopant would dissolve.", "interface": "Calculated figures here are r²SCAN's, unless another method is named. NiSi₀.₅Ge₀.₅ (MnP type, with a = 5.21, b = 3.38 and c = 5.72 Å before straining) is laid with its (10-1) face on Si₀.₅Ge₀.₅(111), and its [1 0 1] direction along the semiconductor's [0 −1 1]. The semiconductor has r²SCAN's own lattice, and the contact is strained to fit it, by +1.4% along that direction and +0.5% across it. That leaves it under a mean tension of 2.2 GPa, which a relaxed film lacks. That stress lowers a dopant's energy inside the contact by about 0.07 eV for each 5 Å³ that it adds, and does the opposite for one that shrinks the crystal. This orientation was picked because it fits a small cell, and needn't be the one in which a real film grows. The SiGe is an ordered stand-in for the random alloy, in which every atom has two Si and two Ge neighbours. The contact's Si and Ge are ordered too. The Si₀.₅Ge₀.₅ ends in a plane of 2 Ge and 2 Si. The next plane has 2 Si and 2 Ge, and the one over it 4 Ni and 2 Ge. At the interface, 2 Si and 1 Ge lie off the contact's own sites, and are counted with it. The bonds from the semiconductor to the contact, up to 1.2 times the sum of the covalent radii, are 2 Ge–Ge of 2.40 to 2.42 Å and 2 Si–Si of 2.38 to 2.44 Å. The slab has 30 Å of the semiconductor under 16 Å of the contact. The contact's far face is held on the strained crystal's sites, and is bare. Hydrogen closes every bond of the semiconductor's far face. The learned potential PET-MAD searched over where each crystal ends and how the two lie, with single atoms of Ni and Si added or removed, and r²SCAN relaxed 10 of its lowest structures. The lowest of those was taken. Short anneals with that potential then found no lower arrangement of the same atoms. The search may have missed a lower structure, and kept only abrupt ones, so any mixing or further reaction of the two crystals is left out. The structure wasn't compared with a measured one.", "definitions": "The segregation energy is that of the cell with Sb on the lowest site found at the interface, less that with it on the lowest found in one side's interior, both in place of Ge or Si. It is negative where the dopant prefers the interface, which reaches from about 4.6 Å under the boundary to 3.6 Å over it. The boundary is the height at which Si₀.₅Ge₀.₅, below, meets NiSi₀.₅Ge₀.₅. The energies in sites count from that lowest site at the interface. Every cell is neutral and has one dopant, so in an interior too the dopants form a sheet. Its carriers can pass to the other side, 1 to 2 nm away, so that reference isn't a bulk crystal's at a set Fermi level. The shift is the doped cell's barrier for electrons less the clean cell's, from the electrostatic potential at the deep atoms of each side, so that it includes any band bending in the first 1 to 2 nm. The barrier for holes changes by as much the other way. A barrier lies between the Fermi level and a band edge of bulk Si₀.₅Ge₀.₅, and is negative where the Fermi level is in that band. Sb was also tried in place of Ni or as an interstitial, with DFT only where the potential put that near the lowest. Sites that replace different atoms are compared at the chemical potentials that the crystals Si, Ge and Ni₂SiGe set.", "warnings": ["Some of these results are doubtful; see the notes after them."], "dopant_density_in_1e14_per_cm2": 1.88, "segregation_energy_eV": {"from the interior of Si₀.₅Ge₀.₅": {"r2SCAN": -0.94, "HSE06": -1.05}, "from the interior of NiSi₀.₅Ge₀.₅": {"r2SCAN": -0.53, "HSE06": -0.48}}, "electron_barrier_shift_eV": {"r2SCAN": -0.05, "HSE06": -0.05}, "lowest_site_at_the_interface": {"relaxed_in": "r2SCAN", "place": "the first atomic layer of NiSi₀.₅Ge₀.₅", "sort": "in place of Ge", "height_over_the_boundary_A": 1.0, "neighbours": "2 Ni at 2.50 to 2.53 Å and 2 Ge at 2.59 to 2.70 Å", "replaces_atom": 82, "largest_move_of_another_atom_A": 0.8}, "partition_energy_eV": {"inside NiSi₀.₅Ge₀.₅ less inside Si₀.₅Ge₀.₅": {"r2SCAN": -0.4, "HSE06": -0.57}}, "barriers_eV": {"r2SCAN": {"clean": {"for electrons": 0.35, "for holes": 0.25}, "doped": {"for electrons": 0.3, "for holes": 0.3}}, "HSE06": {"clean": {"for electrons": 0.48, "for holes": 0.44}, "doped": {"for electrons": 0.43, "for holes": 0.49}}}, "at_a_lower_density_in_r2SCAN": {"dopant_density_in_1e14_per_cm2": 0.94, "segregation_energy_eV": {"from the interior of Si₀.₅Ge₀.₅": -0.83, "from the interior of NiSi₀.₅Ge₀.₅": -0.52}, "electron_barrier_shift_eV": -0.02, "neighbours_at_the_interface": "2 Ni at 2.48 to 2.52 Å and 2 Ge at 2.59 to 2.70 Å"}, "sites": [{"relaxed_in": "r2SCAN", "place": "the interior of Si₀.₅Ge₀.₅", "sort": "in place of Ge", "height_over_the_boundary_A": -14.7, "neighbours": "2 Si at 2.57 Å and 2 Ge at 2.62 to 2.63 Å", "replaces_atom": 39, "counts_as_the_interface": false, "energy_eV": {"r2SCAN": 0.94, "HSE06": 1.05}, "raises_the_upper_ends_levels_against_the_lowers_by_eV": {"r2SCAN": 0.43}}, {"relaxed_in": "r2SCAN", "place": "the interior of Si₀.₅Ge₀.₅", "sort": "in place of Si", "height_over_the_boundary_A": -14.0, "neighbours": "2 Si at 2.57 to 2.58 Å and 2 Ge at 2.61 Å", "replaces_atom": 40, "counts_as_the_interface": false, "energy_eV": {"r2SCAN": 0.97}, "raises_the_upper_ends_levels_against_the_lowers_by_eV": {"r2SCAN": 0.44}}, {"relaxed_in": "r2SCAN", "place": "the sixth atomic layer of Si₀.₅Ge₀.₅", "sort": "in place of Si", "height_over_the_boundary_A": -8.4, "neighbours": "2 Si at 2.57 to 2.58 Å and 2 Ge at 2.61 Å", "replaces_atom": 69, "counts_as_the_interface": false, "energy_eV": {"r2SCAN": 0.9}, "raises_the_upper_ends_levels_against_the_lowers_by_eV": {"r2SCAN": 0.39}}, {"relaxed_in": "r2SCAN", "place": "the third atomic layer of Si₀.₅Ge₀.₅", "sort": "in place of Ge", "height_over_the_boundary_A": -4.3, "neighbours": "2 Si at 2.58 to 2.59 Å and 2 Ge at 2.62 to 2.70 Å", "replaces_atom": 74, "counts_as_the_interface": true, "energy_eV": {"r2SCAN": 0.66, "HSE06": 0.74}, "electron_barrier_shift_eV": {"r2SCAN": -0.37, "HSE06": -0.49}}, {"relaxed_in": "r2SCAN", "place": "the first atomic layer of Si₀.₅Ge₀.₅", "sort": "in place of Si", "height_over_the_boundary_A": -1.0, "neighbours": "2 Si at 2.61 to 2.68 Å and 2 Ge at 2.62 to 2.63 Å", "replaces_atom": 86, "counts_as_the_interface": true, "energy_eV": {"r2SCAN": 0.3}, "electron_barrier_shift_eV": {"r2SCAN": -0.33}}, {"relaxed_in": "r2SCAN", "place": "the first atomic layer of NiSi₀.₅Ge₀.₅", "sort": "in place of Ge", "height_over_the_boundary_A": 0.8, "neighbours": "1 Ni at 2.41 Å and 2 Ge at 2.57 to 2.64 Å", "replaces_atom": 88, "moved_off_that_site_A": 0.6, "counts_as_the_interface": true, "energy_eV": {"r2SCAN": 0.11}, "electron_barrier_shift_eV": {"r2SCAN": 0.11}}, {"relaxed_in": "r2SCAN", "place": "the first atomic layer of NiSi₀.₅Ge₀.₅", "sort": "in place of Ge", "height_over_the_boundary_A": 1.0, "neighbours": "2 Ni at 2.50 to 2.51 Å and 2 Ge at 2.58 to 2.62 Å", "replaces_atom": 82, "counts_as_the_interface": true, "energy_eV": {"r2SCAN": 0.03}, "electron_barrier_shift_eV": {"r2SCAN": -0.19}}, {"relaxed_in": "r2SCAN", "place": "the first atomic layer of NiSi₀.₅Ge₀.₅", "sort": "in place of Si", "height_over_the_boundary_A": 1.0, "neighbours": "2 Ni at 2.57 to 2.64 Å, 2 Si at 2.58 to 2.76 Å and 1 Ge at 2.75 Å", "replaces_atom": 87, "moved_off_that_site_A": 0.7, "counts_as_the_interface": true, "energy_eV": {"r2SCAN": 0.01, "HSE06": 0.01}, "electron_barrier_shift_eV": {"r2SCAN": 0.03, "HSE06": 0.05}}, {"relaxed_in": "r2SCAN", "place": "the first atomic layer of NiSi₀.₅Ge₀.₅", "sort": "in place of Ge", "height_over_the_boundary_A": 1.0, "neighbours": "2 Ni at 2.50 to 2.53 Å and 2 Ge at 2.59 to 2.70 Å", "replaces_atom": 82, "largest_move_of_another_atom_A": 0.8, "counts_as_the_interface": true, "energy_eV": {"r2SCAN": 0.0, "HSE06": 0.0}, "electron_barrier_shift_eV": {"r2SCAN": -0.05, "HSE06": -0.05}}, {"relaxed_in": "r2SCAN", "place": "the interior of NiSi₀.₅Ge₀.₅", "sort": "in place of Ge", "height_over_the_boundary_A": 8.7, "neighbours": "6 Ni at 2.45 to 2.57 Å and 2 Ge at 2.90 Å", "replaces_atom": 136, "counts_as_the_interface": false, "energy_eV": {"r2SCAN": 0.58}}, {"relaxed_in": "r2SCAN", "place": "the interior of NiSi₀.₅Ge₀.₅", "sort": "in place of Ge", "height_over_the_boundary_A": 10.3, "neighbours": "6 Ni at 2.46 to 2.58 Å and 2 Ge at 2.90 Å", "replaces_atom": 123, "counts_as_the_interface": false, "energy_eV": {"r2SCAN": 0.53, "HSE06": 0.48}}], "change_in_an_electrons_potential_energy": {"about": "In r²SCAN, with the dopant on that lowest site: the median over the other atoms in slices of 4 Å, against the deep atoms of Si₀.₅Ge₀.₅.", "height_over_the_boundary_A": [-30, -26, -22, -18, -14, -10, -6, -2, 2, 6, 10, 14, 16], "eV": [0.0, 0.0, 0.0, 0.0, 0.0, 0.0, 0.0, -0.01, 0.03, 0.05, 0.06, 0.05, 0.05]}, "structures": {"about": "Cartesian positions in Å, both relaxed in r²SCAN. The doped one has the lowest site at the interface, and began from PET-MAD's relaxed structure. Atoms count from 1.", "cell": [[0.0, 6.7959, 0.0], [-7.8472, 0.0, 0.0], [0.0, 0.0, 61.7188]], "boundary_z": 38.8, "held_atoms": [1, 2, 3, 4, 13, 14, 15, 16, 25, 26, 27, 28, 126, 127, 128, 129, 130, 131, 132, 133, 145, 146, 147, 148, 149, 150, 151, 152], "clean": ["Si -3.906 2.321 8.062", "Ge -1.944 1.154 8.769", "Ge -1.944 5.625 8.037", "Si -3.906 4.532 8.863", "Si -3.904 4.570 11.219", "Ge -1.942 3.422 11.992", "Ge -1.942 1.106 11.210", "Si -3.903 6.789 12.037", "Si -3.902 0.033 14.403", "Ge -1.940 5.692 15.195", "Ge -1.940 3.374 14.430", "Si -3.901 2.250 15.237", "Si -7.829 2.321 8.062", "Ge -5.868 1.154 8.769", "Ge -5.868 5.625 8.037", "Si -7.829 4.532 8.863", "Si -7.827 4.570 11.219", "Ge -5.865 3.422 11.992", "Ge -5.865 1.106 11.210", "Si -7.827 6.789 12.037", "Si -7.825 0.033 14.403", "Ge -5.863 5.692 15.195", "Ge -5.864 3.374 14.430", "Si -7.825 2.250 15.237", "H -3.906 2.386 6.569", "H -1.944 5.560 6.500", "H -7.829 2.386 6.569", "H -5.867 5.560 6.500", "Si -3.900 2.293 17.605", "Ge -1.938 1.160 18.400", "Ge -1.938 5.640 17.634", "Si -3.900 4.512 18.438", "Si -3.898 4.554 20.808", "Ge -1.935 3.423 21.605", "Ge -1.936 1.108 20.837", "Si -3.897 6.775 21.639", "Si -3.896 0.022 24.008", "Ge -1.933 5.687 24.804", "Ge -1.933 3.370 24.044", "Si -3.894 2.240 24.847", "Si -3.891 2.283 27.218", "Ge -1.930 1.147 28.023", "Ge -1.931 5.635 27.240", "Si -3.897 4.510 28.033", "Si -3.898 4.558 30.398", "Ge -1.944 3.420 31.182", "Ge -1.926 1.091 30.467", "Si -3.894 6.763 31.275", "Si -3.888 0.005 33.658", "Ge -1.907 5.667 34.411", "Ge -1.955 3.369 33.606", "Si -3.898 2.238 34.457", "Si -7.823 2.293 17.605", "Ge -5.861 1.160 18.401", "Ge -5.861 5.640 17.634", "Si -7.823 4.512 18.437", "Si -7.821 4.554 20.807", "Ge -5.859 3.422 21.607", "Ge -5.859 1.108 20.838", "Si -7.821 6.775 21.637", "Si -7.820 0.023 24.006", "Ge -5.859 5.688 24.803", "Ge -5.857 3.370 24.046", "Si -7.819 2.240 24.847", "Si -7.817 2.281 27.219", "Ge -5.852 1.153 28.017", "Ge -5.859 5.638 27.238", "Si -7.817 4.505 28.041", "Si -7.816 4.548 30.409", "Ge -5.849 3.424 31.203", "Ge -5.847 1.101 30.457", "Si -7.800 6.758 31.264", "Si -7.788 0.004 33.639", "Ge -5.835 5.655 34.498", "Ge -5.850 3.370 33.639", "Si 0.010 2.257 34.374", "Si -3.887 2.290 36.835", "Ge -1.939 1.128 37.555", "Ge -1.864 5.598 36.844", "Si -3.779 4.477 37.743", "Si -3.250 4.398 40.062", "Ge -1.366 1.008 39.908", "Si -0.017 2.304 36.712", "Ge -5.905 1.178 37.484", "Ge -5.824 5.570 36.982", "Si -7.809 4.441 37.780", "Si -0.032 4.397 40.213", "Ge -6.777 1.083 39.715", "Ni -7.041 1.016 43.625", "Ni -2.861 2.677 43.672", "Ni -1.629 2.956 41.282", "Ni -5.666 0.993 41.605", "Si -1.393 1.013 42.777", "Ge -4.016 2.609 41.501", "Si -7.208 2.757 42.037", "Ge -4.613 1.006 43.746", "Ni -5.162 2.776 45.259", "Ni -1.363 1.008 45.104", "Si -4.884 1.009 46.758", "Ge -7.519 2.696 45.303", "Si -2.892 2.709 45.951", "Ni -6.908 4.399 43.721", "Ni -2.855 6.140 43.669", "Ni -1.629 5.855 41.274", "Ni -5.728 4.419 41.356", "Si -1.311 4.407 43.018", "Ge -4.003 6.200 41.497", "Si -7.222 6.054 42.050", "Ge -4.546 4.410 43.537", "Ni -5.162 6.037 45.263", "Ni -1.386 4.408 45.219", "Si -4.858 4.407 46.818", "Ge -7.516 6.117 45.295", "Si -2.891 6.105 45.949", "Ni -2.613 1.008 47.487", "Ni -6.414 2.699 47.554", "Ge -0.268 1.008 47.418", "Ni -6.165 1.009 51.337", "Ni -2.096 2.706 51.377", "Ni -0.865 2.705 49.052", "Ni -4.913 1.009 49.025", "Si -0.564 1.009 50.609", "Ge -3.216 2.701 49.153", "Si -6.453 2.704 49.809", "Ge -3.811 1.009 51.281", "Ni -1.909 1.009 55.179", "Ni -5.703 2.708 55.219", "Ni -4.457 2.708 52.899", "Ni -0.663 1.009 52.860", "Si -4.171 1.009 54.442", "Ge -6.812 2.708 52.979", "Si -2.195 2.708 53.636", "Ge -7.401 1.009 55.099", "Ni -2.597 4.407 47.527", "Ni -6.414 6.115 47.555", "Ge -0.247 4.408 47.432", "Ni -6.166 4.407 51.332", "Ni -2.096 6.108 51.377", "Ni -0.865 6.108 49.052", "Ni -4.912 4.407 49.046", "Si -0.570 4.407 50.609", "Ge -3.217 6.112 49.153", "Si -6.453 6.110 49.809", "Ge -3.807 4.407 51.290", "Ni -1.909 4.407 55.179", "Ni -5.703 6.106 55.219", "Ni -4.457 6.106 52.899", "Ni -0.663 4.407 52.860", "Si -4.171 4.407 54.442", "Ge -6.812 6.106 52.979", "Si -2.195 6.106 53.636", "Ge -7.401 4.407 55.099"], "doped": ["Si -3.906 2.321 7.925", "Ge -1.944 1.154 8.632", "Ge -1.944 5.625 7.900", "Si -3.906 4.532 8.725", "Si -3.899 4.583 11.082", "Ge -1.937 3.437 11.856", "Ge -1.937 1.119 11.074", "Si -3.898 6.804 11.901", "Si -3.893 0.058 14.269", "Ge -1.931 5.718 15.061", "Ge -1.931 3.400 14.295", "Si -3.892 2.277 15.103", "Si -7.829 2.321 7.925", "Ge -5.868 1.154 8.632", "Ge -5.868 5.625 7.900", "Si -7.829 4.532 8.725", "Si -7.823 4.583 11.082", "Ge -5.860 3.437 11.856", "Ge -5.861 1.119 11.074", "Si -7.822 6.804 11.901", "Si -7.817 0.058 14.269", "Ge -5.854 5.719 15.061", "Ge -5.855 3.400 14.295", "Si -7.816 2.277 15.103", "H -3.906 2.386 6.432", "H -1.944 5.560 6.363", "H -7.829 2.386 6.432", "H -5.867 5.560 6.363", "Si -3.887 2.331 17.471", "Ge -1.924 1.199 18.267", "Ge -1.925 5.678 17.501", "Si -3.886 4.551 18.306", "Si -3.881 4.604 20.677", "Ge -1.918 3.474 21.475", "Ge -1.919 1.159 20.705", "Si -3.879 6.827 21.506", "Si -3.874 0.086 23.876", "Ge -1.911 5.752 24.671", "Ge -1.912 3.433 23.915", "Si -3.871 2.303 24.720", "Si -3.865 2.356 27.093", "Ge -1.905 1.221 27.900", "Ge -1.905 5.711 27.107", "Si -3.869 4.588 27.901", "Si -3.866 4.647 30.265", "Ge -1.909 3.510 31.044", "Ge -1.897 1.174 30.347", "Si -3.869 6.848 31.155", "Si -3.866 0.099 33.541", "Ge -1.886 5.755 34.288", "Ge -1.910 3.466 33.464", "Si -3.862 2.349 34.296", "Si -7.810 2.331 17.471", "Ge -5.848 1.200 18.268", "Ge -5.848 5.678 17.501", "Si -7.809 4.551 18.305", "Si -7.804 4.604 20.676", "Ge -5.842 3.474 21.478", "Ge -5.842 1.159 20.706", "Si -7.803 6.827 21.505", "Si -7.798 0.086 23.874", "Ge -5.836 5.754 24.672", "Ge -5.835 3.433 23.919", "Si -7.798 2.303 24.719", "Si -7.793 2.355 27.093", "Ge -5.828 1.230 27.896", "Ge -5.831 5.715 27.108", "Si -7.790 4.584 27.906", "Si -7.785 4.638 30.272", "Ge -5.819 3.525 31.072", "Ge -5.820 1.192 30.340", "Si -7.769 6.842 31.147", "Si -7.756 0.092 33.528", "Ge -5.806 5.764 34.431", "Ge -5.814 3.491 33.508", "Si 0.059 2.355 34.229", "Si -3.870 2.429 36.659", "Ge -1.902 1.256 37.276", "Ge -1.853 5.686 36.724", "Si -3.754 4.567 37.676", "Si -3.308 4.390 40.030", "Sb -1.245 1.058 39.778", "Si 0.064 2.428 36.560", "Ge -5.838 1.323 37.424", "Ge -5.794 5.700 36.952", "Si -7.802 4.547 37.676", "Si 0.013 4.262 40.083", "Ge -6.525 1.882 39.692", "Ni -7.060 0.848 43.630", "Ni -2.847 2.662 43.680", "Ni -1.637 3.012 41.285", "Ni -5.701 1.023 41.608", "Si -1.420 0.948 42.801", "Ge -3.938 2.530 41.521", "Si -7.314 2.675 42.259", "Ge -4.636 0.994 43.742", "Ni -5.162 2.781 45.262", "Ni -1.376 0.980 45.110", "Si -4.898 0.999 46.744", "Ge -7.512 2.662 45.252", "Si -2.900 2.691 45.952", "Ni -6.906 4.440 43.702", "Ni -2.909 6.106 43.653", "Ni -1.608 5.823 41.237", "Ni -5.765 4.075 41.231", "Si -1.304 4.450 43.014", "Ge -4.110 6.150 41.430", "Si -7.121 5.947 41.869", "Ge -4.566 4.368 43.497", "Ni -5.184 6.014 45.237", "Ni -1.407 4.385 45.220", "Si -4.870 4.401 46.817", "Ge -7.546 6.074 45.346", "Si -2.919 6.082 45.939", "Ni -2.631 0.990 47.478", "Ni -6.425 2.681 47.546", "Ge -0.284 1.000 47.421", "Ni -6.172 1.006 51.333", "Ni -2.101 2.702 51.376", "Ni -0.874 2.698 49.051", "Ni -4.923 0.999 49.018", "Si -0.571 1.002 50.608", "Ge -3.228 2.689 49.153", "Si -6.456 2.698 49.803", "Ge -3.816 1.006 51.280", "Ni -1.909 1.009 55.179", "Ni -5.703 2.708 55.219", "Ni -4.457 2.708 52.899", "Ni -0.663 1.009 52.860", "Si -4.171 1.009 54.442", "Ge -6.812 2.708 52.979", "Si -2.195 2.708 53.637", "Ge -7.401 1.009 55.100", "Ni -2.610 4.394 47.527", "Ni -6.421 6.107 47.552", "Ge -0.258 4.387 47.428", "Ni -6.170 4.401 51.330", "Ni -2.102 6.104 51.376", "Ni -0.872 6.093 49.053", "Ni -4.918 4.403 49.041", "Si -0.575 4.400 50.611", "Ge -3.222 6.103 49.151", "Si -6.459 6.103 49.809", "Ge -3.812 4.404 51.289", "Ni -1.909 4.407 55.179", "Ni -5.703 6.106 55.219", "Ni -4.457 6.106 52.899", "Ni -0.663 4.407 52.860", "Si -4.171 4.407 54.442", "Ge -6.812 6.106 52.979", "Si -2.195 6.106 53.637", "Ge -7.401 4.407 55.100"]}, "notes_on_the_results": {"warnings": ["In r²SCAN a site in the first atomic layer of NiSi₀.₅Ge₀.₅ is only 0.03 eV over the interface's lowest and gives a shift of −0.19 eV, so the shift hangs on which is taken.", "On some of the other sites r²SCAN's Fermi level reaches a band edge, which limits their shifts."]}, "run_times": ["r²SCAN relaxation in our DFT code, 41 runs (152 to 153 atoms): 294 to 1,015 s each on 16 vCPUs (AMD EPYC).", "search of the dopant's sites with the learned potential PET-MAD (152 atoms): 797 s on 16 vCPUs (AMD EPYC).", "r²SCAN single point in our DFT code, 31 runs (2 to 152 atoms): 5 to 681 s each on 16 vCPUs (AMD EPYC).", "HSE06 single point in our DFT code, 6 runs (152 atoms): 284 to 826 s each on 60 vCPUs (AMD EPYC, Intel Xeon).", "HSE06 single point in our DFT code, 2 runs (2 atoms): 6 to 7 s each on 16 vCPUs (AMD EPYC).", "HSE06 single point in our DFT code, 6 runs (152 atoms): 180 to 355 s each on 32 vCPUs (AMD EPYC).", "r²SCAN relaxation in our DFT code, 5 runs (304 atoms): 370 to 1,187 s each on 32 vCPUs (AMD EPYC).", "r²SCAN single point in our DFT code, 5 runs (304 atoms): 423 to 758 s each on 32 vCPUs (AMD EPYC).", "r²SCAN band edges of a bulk crystal in our DFT code, 2 runs (4 atoms): 8 to 9 s each on 16 vCPUs (AMD EPYC).", "HSE06 band edges of a bulk crystal in our DFT code (4 atoms): 20 s on 16 vCPUs (AMD EPYC)."]}